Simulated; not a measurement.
{"formula": "YbP", "space_group": "Fm-3m", "property": "relaxed structure and ground state", "method": {"name": "r²SCAN+rVV10", "program": "dft", "spin_orbit_shift_from": {"band gap": "r²SCAN+rVV10+SOC", "formation energy": "r²SCAN+rVV10+SOC"}, "in_general": "The crystal is relaxed with density functional theory in a plane-wave PAW code, using r²SCAN+rVV10, with spin. That is r²SCAN, a meta-GGA functional, with the nonlocal rVV10 term for dispersion forces. DFT starts from a learned potential's guess (PET-MAD or PET-OMat) where that lies near the starting structure, and from the starting structure too where the guess goes far. A few collinear magnetic orders are tried wherever a moment survives, and the relaxation keeps the starting symmetry unless such an order lowers it. All this is at 0 K, for perfectly ordered crystals, without zero-point energy, spin–orbit coupling or a Hubbard U.", "caveats": ["r²SCAN binds trivalent Yb too weakly, by about 0.6 eV for each Yb atom beyond its usual error, and divalent YbCl₂ by 0.4, in our tests against measurement. It also puts Yb's filled 4f levels too high, which narrows the gap of a compound of divalent Yb or closes it."]}, "notes": ["r²SCAN binds trivalent Yb too weakly, by about 0.6 eV for each Yb atom beyond its usual error, and divalent YbCl₂ by 0.4, in our tests against measurement. It also puts Yb's filled 4f levels too high, which narrows the gap of a compound of divalent Yb or closes it."], "structure": {"cell": {"a": 5.581}, "sites": [["Yb", "4a", 0, 0, 0], ["P", "4b", 0.5, 0.5, 0.5]], "relaxed_in": "r²SCAN+rVV10", "starting_structure": "a calculated one from the Materials Project", "before_relaxation": {"space_group": "Fm-3m", "cell": {"a": 5.8}, "sites": [["Yb", "4a", 0, 0, 0], ["P", "4b", 0.5, 0.5, 0.5]]}}, "values": {"volume_Å3_per_atom": 21.73, "density_g_per_cm3": 7.8, "formation_energy_eV_per_atom": -1.469, "cohesive_energy_eV_per_atom": 4.36, "band_gap_eV": 0.0, "formation_energy_with_spin_orbit_eV_per_atom": -1.528, "band_gap_with_spin_orbit_eV": 0.0, "magnetic_order": "antiferromagnetic", "net_spin_moment_μB_per_formula_unit": 0.0, "largest_atomic_spin_moment_μB": 0.54}, "notes_on_the_results": {"notes": ["Relaxed YbP: space group Fm-3m, 2 atoms in the primitive cell, 21.73 Å³ per atom, 7.80 g/cm³", "Neighbours: Yb has 6 P at 2.79 Å [YbP₆ octahedron]. P has 6 Yb at 2.79 Å. The shortest Yb–Yb distance is 3.95 Å.", "Formation energy: −1.469 eV per atom, from fcc Yb (space group Fm-3m) and black P (space group Cmce; measured enthalpies usually start from red P or else from white P, which lies higher).", "Magnetism: antiferromagnetic, with no net moment. Spins are opposed in 2/3 of the Yb–Yb pairs at 3.95 Å and in none at 5.58 Å. The spins form alternating (100) layers, 2.8 Å apart. The moments within atomic spheres, whose radii are about 0.4 of each atom's shortest bond and so grow with it, are Yb ±0.54 μB.", "This is the lowest state found from four collinear starts. On the structure relaxed from parallel spins, rougher runs with fewer k-points give the states these energies in meV per Yb, by the share of Yb–Yb pairs that are opposed: this order (2/3 at 3.94 Å), −32; half at 3.94 Å, −18.9; parallel (0.4 μB on Yb), 0; no moments, +5.4. With each relaxed and with the full k-points, this state lies 32 meV per Yb below parallel spins.", "Band gap (r²SCAN+rVV10): none, so it is a metal. The density of states at the Fermi level, averaged over about 0.1 eV, is 2.27 per eV per atom.", "In r²SCAN+rVV10 it is a metal with spin–orbit coupling and without it. The coupling raises the density of states at the Fermi level by 0.86 per eV per atom, to 3.13.", "Spin moments in μB with the coupling (and without it, on the same k-mesh), given without their signs, and started from the ground state's own along c: Yb 0.35 (0.54). Orbital moments aren't counted.", "In r²SCAN+rVV10 the coupling lowers the formation energy by 0.059 eV per atom, to −1.528."]}, "run_times": {"this_calculation": ["r²SCAN+rVV10 single point, 6 runs: from 2 s (2 atoms, 11×11×11 k-mesh, light settings) to 42 s (4 atoms, 864 k-points, spin-polarised, light settings) on 4 vCPUs, summing to 87 s.", "r²SCAN+rVV10 relaxation (2 atoms, 12×12×12 k-mesh, spin-polarised, 5 steps): 41 s on 4 vCPUs (AMD EPYC).", "r²SCAN+rVV10 relaxation, 2 runs (spin-polarised): 21 s (2 atoms, 17×17×17 k-mesh, 4 steps) and 35 s (4 atoms, 2,304 k-points, 5 steps) on 16 vCPUs.", "r²SCAN+rVV10 single point with band energies (4 atoms, 2,304 k-points, bands at 224 k-points, spin-polarised): 15 s on 16 vCPUs (AMD EPYC).", "r²SCAN+rVV10 single point with density of states (4 atoms, 1,728 k-points, spin-polarised): 12 s on 16 vCPUs (AMD EPYC).", "r²SCAN+rVV10+SOC single point with density of states (4 atoms, 1,728 k-points): 1.9 min on 16 vCPUs (AMD EPYC).", "Together these used 61 vCPU-minutes."]}}